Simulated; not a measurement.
{"series": "Ions by the loss of OtBu from MH(OtBu), in the gas", "what_changes": "the central atom, M", "about": "These values are gathered from the members' own records, and the series may have further members that aren't given here. A pair of members is compared in the methods that have both. The methods disagree on it if two put it in opposite orders, each by more than any stated margin, and it's otherwise too close to tell if one is within that margin. Signs are counted likewise. A percentage is null where the mean size is within the margin. Agreement between methods doesn't show that they're right.", "quantities": [{"quantity": "the threshold at 0 K of dissociative attachment, with the electron on what is lost, in eV", "methods_and_checks": ["A threshold is the least energy that an electron has to bring for the parts at rest, with no barrier or resonance calculated, and a negative one means that the step gives out energy. Single points in PySCF, in a triple-zeta basis with diffuse functions (quadruple zeta for CCSD(T)), on ωB97X-D3(BJ) structures, with a shared spin–orbit shift and, unless the value is vertical, zero-point energy. A member may never have been made. Each ion has the lowest form that any start reached. Other isomers weren't searched for, and may lie lower. Thresholds of attachment aren't checked against measurements."], "members": [{"member": "e⁻ + ZnH(OtBu) → ZnH + OtBu⁻", "ωB97M-V": 2.03, "PBE0-D3(BJ)": 1.96, "r²SCAN-D4": 1.94, "B2GP-PLYP-D3(BJ)": 2.08, "CCSD(T)": 2.23}, {"member": "e⁻ + BH(OtBu) → BH + OtBu⁻", "ωB97M-V": 3.31, "PBE0-D3(BJ)": 3.7, "r²SCAN-D4": 3.77, "B2GP-PLYP-D3(BJ)": 3.47, "CCSD(T)": 3.18}, {"member": "e⁻ + AlH(OtBu) → AlH + OtBu⁻", "ωB97M-V": 1.55, "PBE0-D3(BJ)": 1.82, "r²SCAN-D4": 1.95, "B2GP-PLYP-D3(BJ)": 1.78, "CCSD(T)": 1.65}, {"member": "e⁻ + GaH(OtBu) → GaH + OtBu⁻", "ωB97M-V": 0.55, "PBE0-D3(BJ)": 0.72, "r²SCAN-D4": 0.81, "B2GP-PLYP-D3(BJ)": 0.73, "CCSD(T)": 0.59}, {"member": "e⁻ + InH(OtBu) → InH + OtBu⁻", "ωB97M-V": 0.12, "PBE0-D3(BJ)": 0.21, "r²SCAN-D4": 0.3, "B2GP-PLYP-D3(BJ)": 0.18, "CCSD(T)": 0.09}, {"member": "e⁻ + SeH(OtBu) → SeH + OtBu⁻", "ωB97M-V": 0.38, "PBE0-D3(BJ)": 0.45, "r²SCAN-D4": 0.35, "B2GP-PLYP-D3(BJ)": 0.39, "CCSD(T)": 0.38}, {"member": "e⁻ + TeH(OtBu) → TeH + OtBu⁻", "ωB97M-V": 0.25, "PBE0-D3(BJ)": 0.32, "r²SCAN-D4": 0.21, "B2GP-PLYP-D3(BJ)": 0.3, "CCSD(T)": 0.28}], "agreement": {"margin": 0.05, "all methods": {"on_each_member's_sign": {"agree": 7, "disagree": 0}, "on_each_pair's_order": {"agree": 18, "disagree": 1, "too_close_to_tell": 2}}, "PBE0-D3(BJ) against ωB97M-V": {"on_each_member's_sign": {"agree": 7, "disagree": 0}, "on_each_pair's_order": {"agree": 21, "disagree": 0}, "mean_difference": 0.141, "mean_absolute_difference_as_percent_of_the_mean_size": 13.8, "mean_absolute_difference_in_changes_between_members_as_percent_of_their_mean_size": 13.1}, "r²SCAN-D4 against ωB97M-V": {"on_each_member's_sign": {"agree": 7, "disagree": 0}, "on_each_pair's_order": {"agree": 18, "disagree": 1, "too_close_to_tell": 2}, "mean_difference": 0.163, "mean_absolute_difference_as_percent_of_the_mean_size": 17.8, "mean_absolute_difference_in_changes_between_members_as_percent_of_their_mean_size": 19.7}, "B2GP-PLYP-D3(BJ) against ωB97M-V": {"on_each_member's_sign": {"agree": 7, "disagree": 0}, "on_each_pair's_order": {"agree": 21, "disagree": 0}, "mean_difference": 0.106, "mean_absolute_difference_as_percent_of_the_mean_size": 9.0, "mean_absolute_difference_in_changes_between_members_as_percent_of_their_mean_size": 7.2}, "CCSD(T) against ωB97M-V": {"on_each_member's_sign": {"agree": 7, "disagree": 0}, "on_each_pair's_order": {"agree": 21, "disagree": 0}, "mean_difference": 0.03, "mean_absolute_difference_as_percent_of_the_mean_size": 6.5, "mean_absolute_difference_in_changes_between_members_as_percent_of_their_mean_size": 9.0}}}, {"quantity": "the threshold at 0 K of dissociative ionisation, in eV", "methods_and_checks": ["A threshold is the least energy that an electron has to bring for the parts at rest, with no barrier or resonance calculated, and a negative one means that the step gives out energy. Single points in PySCF, in a triple-zeta basis with diffuse functions (quadruple zeta for CCSD(T)), on ωB97X-D3(BJ) structures, with a shared spin–orbit shift and, unless the value is vertical, zero-point energy. A member may never have been made. Each ion has the lowest form that any start reached. Other isomers weren't searched for, and may lie lower. The check that follows covers only the members that are marked as within it. On 16 measured thresholds of dissociative ionisation (of halomethanes, three hydrides and three carbonyls), ωB97M-V is off by a mean of 0.25 eV (2.1%), which passes the limit of 3% that was set beforehand, as do its trends."], "members": [{"member": "e⁻ + ZnH(OtBu) → ZnH⁺ + OtBu + 2 e⁻", "ωB97M-V": 11.62, "PBE0-D3(BJ)": 11.55, "r²SCAN-D4": 11.76, "B2GP-PLYP-D3(BJ)": 11.77, "CCSD(T)": 11.92}, {"member": "e⁻ + BH(OtBu) → BH⁺ + OtBu + 2 e⁻", "ωB97M-V": 14.83, "PBE0-D3(BJ)": 14.89, "r²SCAN-D4": 14.84, "B2GP-PLYP-D3(BJ)": 14.81, "CCSD(T)": 14.85}, {"member": "e⁻ + AlH(OtBu) → AlH⁺ + OtBu + 2 e⁻", "ωB97M-V": 11.53, "PBE0-D3(BJ)": 11.61, "r²SCAN-D4": 11.67, "B2GP-PLYP-D3(BJ)": 11.72, "CCSD(T)": 11.82}, {"member": "e⁻ + GaH(OtBu) → GaH⁺ + OtBu + 2 e⁻", "ωB97M-V": 10.78, "PBE0-D3(BJ)": 10.73, "r²SCAN-D4": 10.86, "B2GP-PLYP-D3(BJ)": 10.91, "CCSD(T)": 10.97}, {"member": "e⁻ + InH(OtBu) → InH⁺ + OtBu + 2 e⁻", "ωB97M-V": 9.92, "PBE0-D3(BJ)": 9.8, "r²SCAN-D4": 9.89, "B2GP-PLYP-D3(BJ)": 9.95, "CCSD(T)": 10.01}, {"member": "e⁻ + SeH(OtBu) → SeH⁺ + OtBu + 2 e⁻", "ωB97M-V": 11.93, "PBE0-D3(BJ)": 11.89, "r²SCAN-D4": 11.87, "B2GP-PLYP-D3(BJ)": 11.94, "CCSD(T)": 12.02}, {"member": "e⁻ + TeH(OtBu) → TeH⁺ + OtBu + 2 e⁻", "ωB97M-V": 11.1, "PBE0-D3(BJ)": 11.04, "r²SCAN-D4": 10.98, "B2GP-PLYP-D3(BJ)": 11.11, "CCSD(T)": 11.16}], "agreement": {"margin": 0.05, "all methods": {"on_each_member's_sign": {"agree": 7, "disagree": 0}, "on_each_pair's_order": {"agree": 20, "disagree": 1}}, "PBE0-D3(BJ) against ωB97M-V": {"on_each_member's_sign": {"agree": 7, "disagree": 0}, "on_each_pair's_order": {"agree": 20, "disagree": 1}, "mean_difference": -0.0286, "mean_absolute_difference_as_percent_of_the_mean_size": 0.6, "mean_absolute_difference_in_changes_between_members_as_percent_of_their_mean_size": 5.0}, "r²SCAN-D4 against ωB97M-V": {"on_each_member's_sign": {"agree": 7, "disagree": 0}, "on_each_pair's_order": {"agree": 21, "disagree": 0}, "mean_difference": 0.0229, "mean_absolute_difference_as_percent_of_the_mean_size": 0.7, "mean_absolute_difference_in_changes_between_members_as_percent_of_their_mean_size": 7.4}, "B2GP-PLYP-D3(BJ) against ωB97M-V": {"on_each_member's_sign": {"agree": 7, "disagree": 0}, "on_each_pair's_order": {"agree": 20, "disagree": 0, "too_close_to_tell": 1}, "mean_difference": 0.0714, "mean_absolute_difference_as_percent_of_the_mean_size": 0.7, "mean_absolute_difference_in_changes_between_members_as_percent_of_their_mean_size": 5.9}, "CCSD(T) against ωB97M-V": {"on_each_member's_sign": {"agree": 7, "disagree": 0}, "on_each_pair's_order": {"agree": 21, "disagree": 0}, "mean_difference": 0.149, "mean_absolute_difference_as_percent_of_the_mean_size": 1.3, "mean_absolute_difference_in_changes_between_members_as_percent_of_their_mean_size": 8.0}}}, {"quantity": "the threshold at 0 K of dissociative attachment, with the electron on what remains, in eV", "methods_and_checks": ["A threshold is the least energy that an electron has to bring for the parts at rest, with no barrier or resonance calculated, and a negative one means that the step gives out energy. Single points in PySCF, in a triple-zeta basis with diffuse functions (quadruple zeta for CCSD(T)), on ωB97X-D3(BJ) structures, with a shared spin–orbit shift and, unless the value is vertical, zero-point energy. A member may never have been made. Each ion has the lowest form that any start reached. Other isomers weren't searched for, and may lie lower. Thresholds of attachment aren't checked against measurements."], "members": [{"member": "e⁻ + ZnH(OtBu) → ZnH⁻ + OtBu", "ωB97M-V": 2.98, "PBE0-D3(BJ)": 2.85, "r²SCAN-D4": 2.91, "B2GP-PLYP-D3(BJ)": 3.18, "CCSD(T)": 3.26}, {"member": "e⁻ + BH(OtBu) → BH⁻ + OtBu", "ωB97M-V": 4.95, "PBE0-D3(BJ)": 4.98, "r²SCAN-D4": 4.95, "B2GP-PLYP-D3(BJ)": 5.15, "CCSD(T)": 4.97}, {"member": "e⁻ + AlH(OtBu) → AlH⁻ + OtBu", "ωB97M-V": 3.28, "PBE0-D3(BJ)": 3.16, "r²SCAN-D4": 3.24, "B2GP-PLYP-D3(BJ)": 3.49, "CCSD(T)": 3.33}, {"member": "e⁻ + GaH(OtBu) → GaH⁻ + OtBu", "ωB97M-V": 2.28, "PBE0-D3(BJ)": 2.17, "r²SCAN-D4": 2.22, "B2GP-PLYP-D3(BJ)": 2.49, "CCSD(T)": 2.37}, {"member": "e⁻ + InH(OtBu) → InH⁻ + OtBu", "ωB97M-V": 1.64, "PBE0-D3(BJ)": 1.5, "r²SCAN-D4": 1.55, "B2GP-PLYP-D3(BJ)": 1.76, "CCSD(T)": 1.68}, {"member": "e⁻ + SeH(OtBu) → SeH⁻ + OtBu", "ωB97M-V": 0.08, "PBE0-D3(BJ)": 0.02, "r²SCAN-D4": -0.06, "B2GP-PLYP-D3(BJ)": 0.16, "CCSD(T)": 0.14}, {"member": "e⁻ + TeH(OtBu) → TeH⁻ + OtBu", "ωB97M-V": 0.06, "PBE0-D3(BJ)": -0.01, "r²SCAN-D4": -0.07, "B2GP-PLYP-D3(BJ)": 0.19, "CCSD(T)": 0.17}], "agreement": {"margin": 0.05, "all methods": {"on_each_member's_sign": {"agree": 5, "disagree": 2}, "on_each_pair's_order": {"agree": 20, "disagree": 0, "too_close_to_tell": 1}}, "PBE0-D3(BJ) against ωB97M-V": {"on_each_member's_sign": {"agree": 5, "disagree": 0, "too_close_to_tell": 2}, "on_each_pair's_order": {"agree": 20, "disagree": 0, "too_close_to_tell": 1}, "mean_difference": -0.0857, "mean_absolute_difference_as_percent_of_the_mean_size": 4.3, "mean_absolute_difference_in_changes_between_members_as_percent_of_their_mean_size": 3.1}, "r²SCAN-D4 against ωB97M-V": {"on_each_member's_sign": {"agree": 5, "disagree": 2}, "on_each_pair's_order": {"agree": 20, "disagree": 0, "too_close_to_tell": 1}, "mean_difference": -0.0757, "mean_absolute_difference_as_percent_of_the_mean_size": 3.5, "mean_absolute_difference_in_changes_between_members_as_percent_of_their_mean_size": 2.8}, "B2GP-PLYP-D3(BJ) against ωB97M-V": {"on_each_member's_sign": {"agree": 7, "disagree": 0}, "on_each_pair's_order": {"agree": 20, "disagree": 0, "too_close_to_tell": 1}, "mean_difference": 0.164, "mean_absolute_difference_as_percent_of_the_mean_size": 7.5, "mean_absolute_difference_in_changes_between_members_as_percent_of_their_mean_size": 2.9}, "CCSD(T) against ωB97M-V": {"on_each_member's_sign": {"agree": 7, "disagree": 0}, "on_each_pair's_order": {"agree": 20, "disagree": 0, "too_close_to_tell": 1}, "mean_difference": 0.0929, "mean_absolute_difference_as_percent_of_the_mean_size": 4.3, "mean_absolute_difference_in_changes_between_members_as_percent_of_their_mean_size": 4.3}}}]}